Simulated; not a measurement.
{"formula": "MnPd6Sb2", "space_group": "C2/m", "property": "relaxed structure and formation energy", "method": {"name": "r²SCAN", "program": "dft", "known_error": "On magnetic metals in our tests, it missed measured formation enthalpies by 0.08 eV per atom and volumes by 2% on average. Its competing phases and elements may have used any of our builds. Put on one zero, their energies agreed within 0.13 meV per atom in nine of ten, but about one magnetic run in fifty ended in another state."}, "notes": ["A learned potential took the relaxation's first steps, and DFT finished it. No distortion of lower symmetry was looked for, except any that an order of spins or orbitals brings, so the crystal may be unstable against one.", "The values with spin–orbit coupling rest on a further run, with no atom moved and the spins started along c. All the others leave it out.", "The hull is built from a list of measured and predicted phases of these elements, in the same method. Most of those were relaxed by a learned potential and then loosely by DFT, which in a few left the potential's cell as it was.", "In our tests the cohesive energies of 22 transition metals missed by 0.4 eV per atom on average, and a compound carries its elements' errors in proportion.", "The states at the Fermi level are averaged over about 0.1 eV.", "A label such as Pd1 counts that element's sites, in the structure's order.", "The formation energy is relative to antiferromagnetic δ-Mn (lower in r²SCAN than its usual form), fcc Pd (ferromagnetic in r²SCAN, unlike the real metal; the moments lower that metal by about 10 meV per Pd atom) and rhombohedral Sb.", "Our list of phases has no other structure of this formula, so none was compared.", "r²SCAN can give a metal moments that are too large, or that the real one lacks, and can choose the wrong order."], "structure": {"cell": {"a": 8.728, "b": 4.213, "c": 8.283, "beta": 105.48}, "sites": [["Mn", "2a", 0, 0, 0], ["Pd", "4i", -0.0029, 0, 0.6802], ["Pd", "4i", 0.3367, 0, 0.4351], ["Pd", "4i", 0.3499, 0, 0.0876], ["Sb", "4i", 0.3155, 0, 0.7522]], "relaxed_in": "r²SCAN", "before_relaxation": {"source": "a calculated one from the Alexandria database", "space_group": "C2/m", "cell": {"a": 8.726, "b": 4.268, "c": 8.333, "beta": 105.26}, "sites": [["Mn", "2a", 0, 0, 0], ["Pd", "4i", 0.001, 0, 0.6812], ["Pd", "4i", 0.3351, 0, 0.4346], ["Pd", "4i", 0.3476, 0, 0.0873], ["Sb", "4i", 0.3207, 0, 0.753]]}}, "values": {"formation_energy_eV_per_atom": -0.424, "energy_above_hull_meV_per_atom": 46, "cohesive_energy_eV_per_atom": 4.08, "band_gap_eV": 0.0, "states_at_fermi_level_per_eV_per_atom": 0.4, "unenhanced_sommerfeld_coefficient_mJ_per_K2_per_mol_of_atoms": 0.95, "density_g_per_cm3": 10.6, "volume_Å3_per_atom": 16.31, "magnetic_order": "antiferromagnetic", "kind_of_order_is_decided_in_this_method": true, "net_moment_μB_per_formula_unit": 0.0, "formation_energy_with_spin_orbit_eV_per_atom": -0.416, "band_gap_with_spin_orbit_eV": 0.0, "states_at_fermi_level_with_spin_orbit_per_eV_per_atom": 0.41, "dimensions_of_bonding": 3, "is_polar": false, "nearest_neighbours_Å": {"Mn–Pd": 2.64, "Pd–Sb": 2.68}, "neighbours": {"Mn": "8 Pd (2 at 2.64, 4 at 2.68 and 2 at 2.94 Å) and 4 Sb at 3.08 Å [distorted cuboctahedron]", "Pd1": "1 Mn at 2.64 Å, 3 Sb (1 at 2.68 and 2 at 2.80 Å) and 8 Pd at 2.81 to 3.00 Å [cuboctahedron]", "Pd2": "3 Sb (1 at 2.68 and 2 at 2.74 Å) and 9 Pd at 2.76 to 3.00 Å [cuboctahedron]", "Pd3": "3 Mn (2 at 2.68 and 1 at 2.94 Å), 4 Sb (1 at 2.71, 1 at 2.87 and 2 at 3.05 Å) and 5 Pd (2 at 2.87, 1 at 2.91 and 2 at 2.92 Å)", "Sb": "10 Pd at 2.68 to 3.05 Å and 2 Mn at 3.08 Å [cuboctahedron]"}, "lowest_mixture_of_other_formulas": [{"formula": "Pd8Sb3", "space_group": "R-3c", "share_of_atoms": 0.611, "formation_energy_eV_per_atom": -0.45, "structure_is_from": "the Materials Project"}, {"formula": "MnPd", "space_group": "P4/mmm", "share_of_atoms": 0.222, "formation_energy_eV_per_atom": -0.544, "structure_is_from": "the Materials Project"}, {"formula": "Pd2Sb", "space_group": "Cmc2_1", "share_of_atoms": 0.167, "formation_energy_eV_per_atom": -0.446, "structure_is_from": "the Materials Project"}], "energy_above_that_mixture_meV_per_atom": 46}, "run_times": {"relaxation_and_ground_state": ["The learned potential PET-OMat, first guess at the structure, which DFT may not use (9 atoms): 7 s on 4 vCPUs (Intel Xeon).", "r²SCAN single point (9 atoms, 72 k-points, spin-polarised): 12 s on 4 vCPUs (AMD EPYC).", "r²SCAN single point, 11 runs (spin-polarised): from 10 s (9 atoms, 300 k-points, light settings) to 44 s (18 atoms, 288 k-points) on 16 vCPUs, summing to 4.1 min.", "r²SCAN relaxation, 2 runs (288 k-points, spin-polarised, 6 steps): 22 s (9 atoms) and 72 s (18 atoms) on 16 vCPUs (AMD EPYC).", "r²SCAN single point with band energies (18 atoms, 288 k-points, bands at 214 k-points, spin-polarised): 72 s on 16 vCPUs (AMD EPYC).", "r²SCAN single point with density of states (18 atoms, 98 k-points, 784-point k-mesh for the density of states, spin-polarised): 53 s on 16 vCPUs (AMD EPYC).", "r²SCAN+SOC single point with density of states (18 atoms, 98 k-points, 784-point k-mesh for the density of states): 4.5 min on 16 vCPUs (AMD EPYC).", "Together these used 3.3 vCPU-hours."]}}